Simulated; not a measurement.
{"formula": "Pb3SnSe4", "space_group": "P4/mmm", "property": "relaxed structure and formation energy", "method": {"name": "r²SCAN+rVV10", "program": "dft"}, "notes": ["A learned potential took the relaxation's first steps, and DFT finished it. No distortion of lower symmetry was looked for, except any that an order of spins or orbitals brings, so the crystal may be unstable against one.", "The hull is built from a list of measured and predicted phases of these elements, in the same method. Most of those were relaxed by a learned potential and then loosely by DFT, which in a few left the potential's cell as it was.", "Without spin–orbit coupling, which lowers free atoms of Tl, Pb, Bi and Po, the cohesive energy is too high.", "A label such as Pb1 counts that element's sites, in the structure's order.", "The formation energy is relative to fcc Pb, grey Sn and trigonal Se."], "caution": "Some of these results are doubtful; see the notes after them.", "values": {"formation_energy_eV_per_atom": -0.607, "energy_above_hull_meV_per_atom": 15, "cohesive_energy_eV_per_atom": 3.55, "band_gap_eV": 0.0, "states_at_fermi_level_per_eV_per_atom": 0.004, "unenhanced_sommerfeld_coefficient_mJ_per_K2_per_mol_of_atoms": 0.008, "density_g_per_cm3": 7.71, "volume_Å3_per_atom": 28.44, "magnetic_order": "none", "formation_energy_with_spin_orbit_eV_per_atom": -0.528, "band_gap_with_spin_orbit_eV": 0.0, "states_at_fermi_level_with_spin_orbit_per_eV_per_atom": 0.005, "dimensions_of_bonding": 3, "is_polar": false, "nearest_neighbours_Å": {"Sn–Se": 3.01, "Pb–Se": 3.04}, "neighbours": {"Pb1": "6 Se (4 at 3.05 and 2 at 3.10 Å) [PbSe₆ octahedron]", "Pb2": "6 Se (1 at 3.04, 4 at 3.05 and 1 at 3.07 Å) [PbSe₆ octahedron]", "Sn": "6 Se (2 at 3.01 and 4 at 3.05 Å) [SnSe₆ octahedron]", "Se1": "6 Pb (4 at 3.05 and 2 at 3.07 Å)", "Se2": "2 Pb at 3.04 Å and 4 Sn at 3.05 Å", "Se3": "1 Sn at 3.01 Å and 5 Pb (4 at 3.05 and 1 at 3.10 Å)"}, "lowest_mixture_of_other_formulas": [{"formula": "PbSe", "space_group": "Fm-3m", "share_of_atoms": 0.75, "formation_energy_eV_per_atom": -0.669, "structure_is_from": "the Materials Project"}, {"formula": "SnSe", "space_group": "Pnma", "share_of_atoms": 0.25, "formation_energy_eV_per_atom": -0.478, "structure_is_from": "the Materials Project"}], "energy_above_that_mixture_meV_per_atom": 15}, "structure": {"cell": {"a": 4.317, "c": 12.208}, "sites": [["Pb", "1a", 0, 0, 0], ["Pb", "2h", 0.5, 0.5, 0.2512], ["Sn", "1b", 0, 0, 0.5], ["Se", "1c", 0.5, 0.5, 0], ["Se", "1d", 0.5, 0.5, 0.5], ["Se", "2g", 0, 0, 0.2538]], "relaxed_in": "r²SCAN+rVV10", "before_relaxation": {"source": "a calculated one from the Alexandria database", "space_group": "P4/mmm", "cell": {"a": 4.359, "c": 12.379}, "sites": [["Pb", "1a", 0, 0, 0], ["Pb", "2h", 0.5, 0.5, 0.2513], ["Sn", "1b", 0, 0, 0.5], ["Se", "1c", 0.5, 0.5, 0], ["Se", "1d", 0.5, 0.5, 0.5], ["Se", "2g", 0, 0, 0.2537]]}}, "notes_on_the_results": {"notes": ["The values with spin–orbit coupling rest on a further run, with no atom moved. All the others leave it out. In our tests on four compounds of Pb, formation energies lay 0.12 eV per atom below measured enthalpies on average without the coupling, and 0.03 below with it. The coupling's change in the states at the Fermi level is only rough, above all near a band's edge, since its tetrahedra aren't corrected for the bands' curvature. The states vary steeply with energy near the Fermi level, so their average can be far from the density at that level itself.", "The states at the Fermi level are averaged over about 0.1 eV. The mesh of k-points doesn't resolve so few, so they and the Sommerfeld coefficient are only rough.", "Through its 6 Se, Pb1 shares edges with 12 Pb, and corners with 4 Pb (Pb–Se–Pb 180°) and 2 Sn. Through its 6 Se, Pb2 shares edges with 8 Pb and 4 Sn, and corners with 6 Pb (Pb–Se–Pb 179 to 180°). Through its 6 Se, Sn shares edges with 8 Pb and 4 Sn, and corners with 2 Pb and 4 Sn (Sn–Se–Sn 180°).", "Another structure of this formula, one from Alexandria in space group Pmn2_1, lies 2 meV per atom below the crystal, which counts as a tie, and has nearly the same volume.", "No moments survive from a start with parallel spins.", "Any gap is under 0.05 eV, as the valence and conduction bands touch or nearly do. They are at most 0.01 eV apart.", "With spin–orbit coupling it has no gap, as the valence and conduction bands touch. Without it there is none, as they touch.", "Its bands, in r²SCAN+rVV10, touch or overlap only slightly, and that functional can close a real gap."], "on_the_method": {"known_error": "On compounds with a large volume per atom in our tests, it missed measured formation enthalpies by 0.06 eV per atom and volumes by 1.7% on average. Its competing phases and elements may have used any of our builds. Put on one zero, their energies agreed within 0.13 meV per atom in nine of ten, but about one magnetic run in fifty ended in another state."}}, "run_times": {"relaxation_and_ground_state": ["The learned potential PET-MAD, first guess at the structure, which DFT may not use (8 atoms): 15 s on 4 vCPUs (AMD EPYC).", "r²SCAN+rVV10 single point, 2 runs (8 atoms): 15 s (243 k-points) and 22 s (36 k-points, spin-polarised) on 4 vCPUs (Intel Xeon).", "r²SCAN+rVV10 relaxation (8 atoms, 36 k-points, 4 steps): 14 s on 4 vCPUs (Intel Xeon).", "r²SCAN+rVV10 relaxation (8 atoms, 243 k-points, 4 steps): 9 s on 16 vCPUs (Intel Xeon).", "r²SCAN+rVV10 single point with band energies, 2 runs (8 atoms, 100 k-points): 8 s (bands at 79 k-points) and 12 s (bands at 329 k-points) on 16 vCPUs (Intel Xeon).", "r²SCAN+rVV10 single point with band energies, 2 runs (8 atoms, 100 k-points): 12 s (bands at 8 k-points) and 23 s (bands at 13 k-points) on 4 vCPUs (Intel Xeon).", "r²SCAN+rVV10 single point with density of states (8 atoms, 147 k-points, 1,176-point k-mesh for the density of states): 11 s on 16 vCPUs (Intel Xeon).", "r²SCAN+rVV10+SOC single point with density of states (8 atoms, 147 k-points, 1,176-point k-mesh for the density of states): 3.0 min on 16 vCPUs (Intel Xeon).", "r²SCAN+rVV10+SOC single point with band energies, 2 runs (8 atoms, 147 k-points): 16 s (bands at 9 k-points) and 38 s (with a search for the band edges over many further k-points) on 16 vCPUs (Intel Xeon).", "Together these used 80 vCPU-minutes."]}}